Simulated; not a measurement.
{"formula": "PdSO4", "space_group": "C2/c", "property": "spin–orbit splittings at the band edges", "method": {"name": "r²SCAN with spin–orbit coupling", "program": "dft", "known_error": "In our tests on 11 semiconductors with no atom heavier than tellurium, r²SCAN's split-off energies were typically 5% under the measured ones (in Carrier and Wei, arXiv:cond-mat/0403409), while its gaps are usually too narrow, and its spin splittings have had only one test against measurement (Sakano et al., arXiv:1205.3005)."}, "notes": ["The bands, and so the gap, were made self-consistent with spin–orbit coupling, with no atom moved.", "The crystal has an inversion, which with time reversal keeps every level twofold, so no band's spins are split.", "Coordinates of k are in the reciprocal axes of the conventional cell.", "The remaining notes are on the crystal's structure and ground state.", "In our tests on compounds of Rh, Ir, Pd, Pt or Au with oxygen or a halogen, the gap in r²SCAN was typically 30 to 50% narrower than HSE06's, which may itself be too wide."], "caution": "The crystal's structure or ground state is in some doubt; see the notes after the results.", "structure": {"cell": {"a": 7.476, "b": 6.01, "c": 7.693, "beta": 99.64}, "sites": [["Pd", "4c", 0.25, 0.25, 0], ["S", "4e", 0, 0.078, 0.25], ["O", "8f", 0.0135, 0.2176, 0.0933], ["O", "8f", 0.1681, 0.0578, 0.7856]], "relaxed_in": "r²SCAN", "starting_structure": "a calculated one from the Materials Project"}, "values": {"r²SCAN_gap_without_the_coupling_eV": 1.47, "r²SCAN_gap_with_the_coupling_eV": 1.45, "valence_top_at": "zone-boundary point k = (1, 0, 0)", "conduction_bottom_at": "zone-boundary point k = (1, 0, 0)", "valence_spin_splitting_meV": 0, "valence_spin_splitting_coefficient_α_eV_Å": 0, "conduction_spin_splitting_meV": 0, "conduction_spin_splitting_coefficient_α_eV_Å": 0}, "ground_state": {"method": "r²SCAN", "program": "dft", "energy_above_hull_meV_per_atom": 9, "magnetic_order": "none"}, "notes_on_the_results": {"notes": ["Without the coupling, neither edge is a threefold level that lies clear of the other bands, so no split-off energy is given.", "The remaining notes are on the crystal's structure and ground state.", "The crystal lies 9 meV per atom above another structure of this formula, one from OQMD in space group P4_2/m."]}, "run_times": {"this_property": ["r²SCAN+SOC single point with band energies (12 atoms, 63 k-points, with a search for the band edges): 57 s on 16 vCPUs (AMD EPYC)."]}}